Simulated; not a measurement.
{"series": "Loss of OCH2CF3 from MCl3(OCH2CF3) as a radical, in the gas", "what_changes": "the central atom, M", "about": "These values are gathered from the members' own records, and the series may have further members that aren't given here. A pair of members is compared in the methods that have both. The methods disagree on it if two put it in opposite orders, each by more than any stated margin, and it's otherwise too close to tell if one is within that margin. Signs are counted likewise. A percentage is null where the mean size is within the margin. Agreement between methods doesn't show that they're right.", "quantities": [{"quantity": "the reaction's enthalpy at 298 K, in kJ/mol", "methods_and_checks": [{"for": ["TiCl3(OCH2CF3)", "ZrCl3(OCH2CF3)", "HfCl3(OCH2CF3)"], "about": "Single points, in Gaussian bases, on PBE0-D3(BJ) structures, with shared vibrational and spin–orbit terms. CCSD(T) is in a triple-zeta basis, with MP2's correction to quadruple zeta. A member may never have been made. The check that follows covers only the members that are marked as within it. On 30 measured transition metals' bond enthalpies (nearly all to F, Cl or methyl, and none of them to Zr or Hf), ωB97M-V is off by a mean of 18 kJ/mol (4.8%), and passes the marks that were set beforehand."}, {"for": ["SiCl3(OCH2CF3)", "GeCl3(OCH2CF3)", "SnCl3(OCH2CF3)"], "about": "Single points, in Gaussian bases, on PBE0-D3(BJ) structures, with shared vibrational and spin–orbit terms. CCSD(T) is in a triple-zeta basis, with MP2's correction to quadruple zeta. A member may never have been made. The check that follows covers only the members that are marked as within it. On 36 measured main-group bond enthalpies (nearly all to H, halogens or alkyls, and none of them to Ga or In), ωB97M-V is off by a mean of 10 kJ/mol (3.1%), and passes the marks that were set beforehand."}], "members": [{"member": "TiCl3(OCH2CF3)", "note": "ωB97M-V's reaction energy is 40 kJ/mol below CCSD(T)'s 417 (both electronic), so the main value is unsure.", "ωB97M-V": 363.5, "PBE0-D3(BJ)": 369.0, "r²SCAN-D4": 396.9, "ωB97M(2)": 396.2, "CCSD(T)": 403.1}, {"member": "ZrCl3(OCH2CF3)", "ωB97M-V": 479.1, "PBE0-D3(BJ)": 466.7, "r²SCAN-D4": 466.8, "ωB97M(2)": 487.3, "CCSD(T)": 491.5}, {"member": "HfCl3(OCH2CF3)", "ωB97M-V": 508.1, "PBE0-D3(BJ)": 492.2, "r²SCAN-D4": 492.0, "ωB97M(2)": 516.6, "CCSD(T)": 526.5}, {"member": "SiCl3(OCH2CF3)", "ωB97M-V": 487.8, "PBE0-D3(BJ)": 456.1, "r²SCAN-D4": 450.8, "ωB97M(2)": 493.3, "CCSD(T)": 495.8}, {"member": "GeCl3(OCH2CF3)", "ωB97M-V": 349.9, "PBE0-D3(BJ)": 331.6, "r²SCAN-D4": 326.1, "ωB97M(2)": 367.2, "CCSD(T)": 371.3}, {"member": "SnCl3(OCH2CF3)", "ωB97M-V": 305.7, "PBE0-D3(BJ)": 284.6, "r²SCAN-D4": 281.8, "ωB97M(2)": 319.0, "CCSD(T)": 320.0}], "agreement": {"margin": 4.0, "all methods": {"on_each_member's_sign": {"agree": 6, "disagree": 0}, "on_each_pair's_order": {"agree": 14, "disagree": 1}}, "PBE0-D3(BJ) against ωB97M-V": {"on_each_member's_sign": {"agree": 6, "disagree": 0}, "on_each_pair's_order": {"agree": 14, "disagree": 1}, "mean_difference": -15.6, "mean_absolute_difference_as_percent_of_the_mean_size": 4.2, "mean_absolute_difference_in_changes_between_members_as_percent_of_their_mean_size": 13.9}, "r²SCAN-D4 against ωB97M-V": {"on_each_member's_sign": {"agree": 6, "disagree": 0}, "on_each_pair's_order": {"agree": 14, "disagree": 1}, "mean_difference": -13.3, "mean_absolute_difference_as_percent_of_the_mean_size": 5.9, "mean_absolute_difference_in_changes_between_members_as_percent_of_their_mean_size": 25.6}, "ωB97M(2) against ωB97M-V": {"on_each_member's_sign": {"agree": 6, "disagree": 0}, "on_each_pair's_order": {"agree": 15, "disagree": 0}, "mean_difference": 14.2, "mean_absolute_difference_as_percent_of_the_mean_size": 3.4, "mean_absolute_difference_in_changes_between_members_as_percent_of_their_mean_size": 10.9}, "CCSD(T) against ωB97M-V": {"on_each_member's_sign": {"agree": 6, "disagree": 0}, "on_each_pair's_order": {"agree": 15, "disagree": 0}, "mean_difference": 19.0, "mean_absolute_difference_as_percent_of_the_mean_size": 4.6, "mean_absolute_difference_in_changes_between_members_as_percent_of_their_mean_size": 12.3}}}, {"quantity": "the length of the bond that breaks, in Å", "methods_and_checks": ["Relaxed in PBE0-D3(BJ), in the DFT code. On 33 measured gas-phase bond lengths, PBE0-D3(BJ) is off by a mean of 0.009 Å (0.5%), and passes the marks that were set beforehand."], "members": [{"member": "TiCl3(OCH2CF3)", "PBE0-D3(BJ)": 1.738}, {"member": "ZrCl3(OCH2CF3)", "PBE0-D3(BJ)": 1.883}, {"member": "HfCl3(OCH2CF3)", "PBE0-D3(BJ)": 1.878}, {"member": "SiCl3(OCH2CF3)", "PBE0-D3(BJ)": 1.616}, {"member": "GeCl3(OCH2CF3)", "PBE0-D3(BJ)": 1.751}, {"member": "SnCl3(OCH2CF3)", "PBE0-D3(BJ)": 1.948}]}]}